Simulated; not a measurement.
{"formula": "Mn2NbV3O12", "space_group": "Pm", "property": "electric field gradients and quadrupole couplings", "method": {"name": "r²SCAN+U (U = 1.7 eV on Mn and 1 eV on V)", "program": "dft", "known_error": "In our tests on 74 crystals, none a known magnet or with a U, 83 quadrupole couplings lay typically 10% from the measured ones, but small ones can be far off, and in four salts with nearly degenerate d orbitals Fe's Mössbauer splittings were mostly 1.6 to 3 times too large."}, "notes": ["The gradients are for atoms at rest. Vzz is the tensor's principal value of largest size. A coupling is the size of eQVzz/h, for the isotope's tabulated quadrupole moment Q (Stone, IAEA, INDC(NDS)-0833, 2021). A site's number counts its element's sites in the structure's order.", "The gradients are those of the magnetic state, whose order, uneven filling of the orbitals or slight distortion can give a site a gradient or an asymmetry that the structure's symmetry forbids. Where it makes a site's atoms differ, the largest is given. An NQR line leaves out the hyperfine field of that order, which would split it.", "The remaining notes are on the crystal's structure and ground state.", "In our tests on oxides of divalent Mn or Ni, the gap in r²SCAN with a U was mostly too narrow, by up to 1.8 eV.", "r²SCAN+U can choose the wrong magnetic order, or give one to a crystal that really has none."], "caution": "Some of these results are doubtful; see the notes after them.", "values": {"sites": {"Mn1": {"Vzz_1e21_V_per_m2": -6.32, "asymmetry": 0.73, "isotope": "55Mn", "quadrupole_coupling_size_MHz": 50.4, "highest_NQR_line_MHz": 14.0}, "Mn2": {"Vzz_1e21_V_per_m2": 5.13, "asymmetry": 0.82, "isotope": "55Mn", "quadrupole_coupling_size_MHz": 40.9, "highest_NQR_line_MHz": 11.1}, "Nb": {"Vzz_1e21_V_per_m2": 8.32, "asymmetry": 0.19, "Vzz_axis": "at 72° to its shortest bond (to O)", "isotope": "93Nb", "quadrupole_coupling_size_MHz": 64.4, "highest_NQR_line_MHz": 10.7}, "V1": {"Vzz_1e21_V_per_m2": 3.19, "asymmetry": 0.69, "isotope": "51V", "quadrupole_coupling_size_MHz": 4.01, "highest_NQR_line_MHz": 0.817}, "V2": {"Vzz_1e21_V_per_m2": 5.59, "asymmetry": 0.67, "isotope": "51V", "quadrupole_coupling_size_MHz": 7.03, "highest_NQR_line_MHz": 1.44}, "V3": {"Vzz_1e21_V_per_m2": 4.37, "asymmetry": 0.86, "isotope": "51V", "quadrupole_coupling_size_MHz": 5.5, "highest_NQR_line_MHz": 1.08}, "O1": {"Vzz_1e21_V_per_m2": 5.75, "asymmetry": 0.29, "isotope": "17O", "quadrupole_coupling_size_MHz": 3.56, "highest_NQR_line_MHz": 1.05}, "O2": {"Vzz_1e21_V_per_m2": -1.93, "asymmetry": 0.77, "isotope": "17O", "quadrupole_coupling_size_MHz": 1.19, "highest_NQR_line_MHz": 0.328}, "O3": {"Vzz_1e21_V_per_m2": -2.8, "asymmetry": 0.57, "isotope": "17O", "quadrupole_coupling_size_MHz": 1.73, "highest_NQR_line_MHz": 0.491}, "O4": {"Vzz_1e21_V_per_m2": 3.6, "asymmetry": 0.42, "isotope": "17O", "quadrupole_coupling_size_MHz": 2.23, "highest_NQR_line_MHz": 0.647}, "O5": {"Vzz_1e21_V_per_m2": 1.92, "asymmetry": 0.87, "isotope": "17O", "quadrupole_coupling_size_MHz": 1.19, "highest_NQR_line_MHz": 0.321}, "O6": {"Vzz_1e21_V_per_m2": 5.07, "asymmetry": 0.78, "isotope": "17O", "quadrupole_coupling_size_MHz": 3.14, "highest_NQR_line_MHz": 0.861}, "O7": {"Vzz_1e21_V_per_m2": -3.76, "asymmetry": 0.28, "isotope": "17O", "quadrupole_coupling_size_MHz": 2.33, "highest_NQR_line_MHz": 0.688}, "O8": {"Vzz_1e21_V_per_m2": -1.9, "asymmetry": 0.13, "isotope": "17O", "quadrupole_coupling_size_MHz": 1.18, "highest_NQR_line_MHz": 0.351}, "O9": {"Vzz_1e21_V_per_m2": -2.62, "asymmetry": 0.9, "isotope": "17O", "quadrupole_coupling_size_MHz": 1.62, "highest_NQR_line_MHz": 0.435}, "O10": {"Vzz_1e21_V_per_m2": 5.23, "asymmetry": 0.74, "isotope": "17O", "quadrupole_coupling_size_MHz": 3.24, "highest_NQR_line_MHz": 0.894}, "O11": {"Vzz_1e21_V_per_m2": -1.67, "asymmetry": 0.51, "isotope": "17O", "quadrupole_coupling_size_MHz": 1.04, "highest_NQR_line_MHz": 0.297}, "O12": {"Vzz_1e21_V_per_m2": -3.36, "asymmetry": 0.2, "isotope": "17O", "quadrupole_coupling_size_MHz": 2.08, "highest_NQR_line_MHz": 0.62}}}, "structure": {"cell": {"a": 6.762, "b": 3.577, "c": 9.171, "beta": 109.07}, "sites": [["Mn", "1a", 0, 0, 0], ["Mn", "1b", 0.4787, 0.5, 0.494], ["Nb", "1a", 0.4461, 0, 0.8162], ["V", "1a", 0.5412, 0, 0.1893], ["V", "1b", 0.0132, 0.5, 0.682], ["V", "1b", 0.9457, 0.5, 0.3061], ["O", "1a", 0.0972, 0, 0.6877], ["O", "1a", 0.3222, 0, 0.0292], ["O", "1a", 0.4471, 0, 0.3357], ["O", "1a", 0.522, 0, 0.6427], ["O", "1a", 0.6888, 0, 0.9784], ["O", "1a", 0.8609, 0, 0.3022], ["O", "1b", 0.0379, 0.5, 0.1577], ["O", "1b", 0.1581, 0.5, 0.4649], ["O", "1b", 0.3397, 0.5, 0.8045], ["O", "1b", 0.6227, 0.5, 0.1969], ["O", "1b", 0.7967, 0.5, 0.5294], ["O", "1b", 0.9412, 0.5, 0.8409]], "relaxed_in": "r²SCAN+U (U = 1.7 eV on Mn and 1 eV on V)", "starting_structure": "a calculated one from the Open Quantum Materials Database"}, "ground_state": {"method": "r²SCAN+U", "program": "dft", "energy_above_hull_meV_per_atom": 22, "magnetic_order": "ferromagnetic", "kind_of_order_is_decided_in_this_method": false}, "notes_on_the_results": {"notes": ["By Löwdin's projections, Nb's d orbitals hold 3.10 electrons, and dxy + dx²−y² − (dxz + dyz)/2 − dz² is +0.04, with z along the axis of Vzz. These counts move charge from anions to cations, so they compare only between sites with like neighbours, and to about 0.03 electron. A positive imbalance makes Vzz more positive, but uneven p orbitals, which aren't counted, often outweigh it.", "Where the asymmetry is near 1, Vzz's sign and axis say little.", "The remaining notes are on the crystal's structure and ground state.", "The magnetic order is undecided, since the lowest states are too close to rank with confidence.", "The gap depends on the order: in r²SCAN+U and on the same k-points, another state, with opposed spins and no net moment, has a gap that is 0.24 eV wider."]}, "run_times": {"this_property": ["r²SCAN+U single point with electric field gradients (18 atoms, 192 k-points, spin-polarised): 32 s on 16 vCPUs (AMD EPYC).", "r²SCAN+U single point (18 atoms, 192 k-points, spin-polarised): 76 s on 16 vCPUs (Intel Xeon).", "Together these used 29 vCPU-minutes."]}}